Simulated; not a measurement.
{"formula": "Hf2ZrPd3", "space_group": "Cmmm", "property": "plasma frequency and Fermi velocity", "method": {"name": "r²SCAN", "program": "The DFT code and BoltzTraP2 26.3.1", "known_error": "In our tests on 28 metals, its plasma frequencies missed the measured ones by 13% in the median and were mostly too high, most of all in the magnets Fe and FeSn, at 1.7 and 2.6 times the measured."}, "notes": ["BoltzTraP2 interpolated the bands from 5286 irreducible k-points. The sums over the Fermi surface are at 300 K, without spin–orbit coupling. The plasma frequency is Drude's, unscreened. All electrons are taken to have one mean free path λ, which isn't calculated. Correlations that make electrons heavier are left out.", "These are the figures of the magnetic order that is given, and can change much with that order."], "caution": "The crystal's structure or ground state is in some doubt; see the notes after the results.", "structure": {"cell": {"a": 4.613, "b": 14.523, "c": 3.286}, "sites": [["Hf", "4i", 0, 0.3375, 0], ["Zr", "2a", 0, 0, 0], ["Pd", "2c", 0.5, 0, 0.5], ["Pd", "4j", 0, 0.1818, 0.5]], "relaxed_in": "r²SCAN", "starting_structure": "a calculated one from the Alexandria database"}, "values": {"plasma_frequency_eV": 4.53, "rms_fermi_velocity_1e5_m_per_s": 4.05, "resistivity_times_mean_free_path_1e-16_ohm_m2": 10.5, "lowest_plasma_frequency_eV": 3.69, "highest_plasma_frequency_eV": 5.55, "resistivity_times_mean_free_path_along_best_axis_1e-16_ohm_m2": 7.18, "resistivity_times_mean_free_path_along_worst_axis_1e-16_ohm_m2": 15.6}, "ground_state": {"method": "r²SCAN", "program": "dft", "energy_above_hull_meV_per_atom": 81, "magnetic_order": "antiferromagnetic", "kind_of_order_is_decided_in_this_method": false}, "notes_on_the_results": {"notes": ["The plasma frequency is 5.55 eV along c, 4.14 along a and 3.69 along b, with a root mean square of 4.53. On their own k-mesh, these sums have 0.88 states per eV and atom at the Fermi level.", "The resistivity times λ is 7.18 × 10⁻¹⁶ Ω m² along c, 12.2 along a and 15.6 along b, with a harmonic mean of 10.5.", "The remaining notes are on the crystal's structure and ground state.", "The magnetic order is undecided, since the lowest states are too close to rank with confidence. Only some starts reach its moments, and DFT often gives such a metal moments that the real one lacks, so this one's may not be real."]}, "run_times": {"this_property": ["r²SCAN single point with band energies, 25 runs (12 atoms, 384 k-points, spin-polarised): from 48 s (bands at 336 k-points) to 4.8 min (bands at 258 k-points) on 16 vCPUs, summing to 46 min.", "BoltzTraP2, band interpolation and Boltzmann transport, 4 runs (12 atoms, 22 bands): from 8 s (100 irreducible k-points) to 23 s (1,834 irreducible k-points) on 4 vCPUs (Intel Xeon), summing to 49 s.", "BoltzTraP2, band interpolation and Boltzmann transport (12 atoms, 22 bands, 5,286 irreducible k-points): 86 s on 32 vCPUs (Intel Xeon).", "Together these used 13 vCPU-hours."]}}